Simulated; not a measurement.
{"formula": "BiCdI", "space_group": "P2_1/m", "property": "relaxed structure and formation energy", "method": {"name": "r²SCAN+rVV10", "program": "dft", "known_error": "On layered crystals in our tests, it missed measured formation enthalpies by 0.08 eV per atom and volumes by 1.9% on average. Its competing phases and elements may have used any of our builds. Put on one zero, their energies agreed within 0.13 meV per atom in nine of ten, but about one magnetic run in fifty ended in another state."}, "notes": ["A learned potential took the relaxation's first steps, and DFT finished it. No distortion of lower symmetry was looked for, except any that an order of spins or orbitals brings, so the crystal may be unstable against one.", "The values with spin–orbit coupling rest on a further run, with no atom moved. All the others leave it out. In our tests on four compounds of Pb, formation energies lay 0.12 eV per atom below measured enthalpies on average without the coupling, and 0.03 below with it.", "The hull is built from a list of measured and predicted phases of these elements, in the same method. Most of those were relaxed by a learned potential and then loosely by DFT, which in a few left the potential's cell as it was.", "Without spin–orbit coupling, which lowers free atoms of Tl, Pb, Bi and Po, the cohesive energy is too high.", "Our list of phases has no other structure of this formula, so none was compared.", "Its two gaps alone don't show whether spin–orbit coupling has inverted the bands.", "Without spin–orbit coupling, the gap in r²SCAN+rVV10 of a compound of Pb, Bi or Po can be far wider than the real one, as it is in PbTe and Bi₂Te₃.", "With spin–orbit coupling a gap in r²SCAN+rVV10 is usually too narrow, unless the bands are inverted, so it needn't be nearer the real one than the gap without."], "structure": {"cell": {"a": 5.231, "b": 4.407, "c": 9.543, "beta": 103.4}, "sites": [["Bi", "2e", 0.1991, 0.25, 0.0526], ["Cd", "2e", 0.0378, 0.25, 0.3138], ["I", "2e", 0.3125, 0.25, 0.6252]], "relaxed_in": "r²SCAN+rVV10", "before_relaxation": {"source": "a calculated one from the Alexandria database", "space_group": "P2_1/m", "cell": {"a": 5.769, "b": 4.427, "c": 9.655, "beta": 104.26}, "sites": [["Bi", "2e", 0.1831, 0.25, 0.0565], ["Cd", "2e", 0.0254, 0.25, 0.314], ["I", "2e", 0.2986, 0.25, 0.6251]]}}, "values": {"formation_energy_eV_per_atom": -0.314, "energy_above_hull_meV_per_atom": 41, "cohesive_energy_eV_per_atom": 2.09, "band_gap_eV": 0.95, "gap_is_direct": false, "least_direct_gap_eV": 1.16, "density_g_per_cm3": 6.96, "volume_Å3_per_atom": 35.67, "magnetic_order": "none", "formation_energy_with_spin_orbit_eV_per_atom": -0.291, "band_gap_with_spin_orbit_eV": 0.62, "least_direct_gap_with_spin_orbit_eV": 0.67, "dimensions_of_bonding": 2, "is_polar": false, "nearest_neighbours_Å": {"Bi–Cd": 2.81, "Cd–I": 2.99}, "neighbours": {"Bi": "1 Cd at 2.81 Å and 2 Bi at 3.04 Å", "Cd": "1 Bi at 2.81 Å and 3 I (1 at 2.99 and 2 at 3.01 Å) [CdBiI₃, with angles of 89, 94, 120 and 135°]", "I": "3 Cd (1 at 2.99 and 2 at 3.01 Å) [ICd₃ trigonal pyramid]"}, "lowest_mixture_of_other_formulas": [{"formula": "CdI2", "space_group": "P6_3mc", "share_of_atoms": 0.5, "formation_energy_eV_per_atom": -0.71, "structure_is_from": "the Materials Project"}, {"formula": "Bi", "share_of_atoms": 0.333}, {"formula": "Cd", "share_of_atoms": 0.167}], "energy_above_that_mixture_meV_per_atom": 41}, "notes_on_the_results": {"notes": ["Through its 3 I, Cd shares edges with 2 Cd, and corners with 2 Cd (Cd–I–Cd 94°). That count leaves out Bi.", "The strongest bonds, judged by their lengths, form layers, and the shortest contact between those is Cd–I at 3.98 Å.", "The formation energy is relative to rhombohedral Bi, hcp Cd and solid I₂.", "No moments survive from a start with parallel spins.", "The band gap is indirect, from a point near k = (0.46, 0, −0.15) to a point near k = (0.27, 0, 0.15). At their nearest, the two edges' k-points lie 0.27 Å⁻¹ apart. The least direct gap lies at a point near k = (0.43, 0, −0.16). Here k is in the reciprocal axes of the conventional cell."]}, "run_times": {"relaxation_and_ground_state": ["The learned potential PET-MAD, first guess at the structure, which DFT may not use (6 atoms): 13 s on 4 vCPUs (Intel Xeon).", "r²SCAN+rVV10 single point, 2 runs (6 atoms): 6 s (32 k-points) and 17 s (50 k-points, spin-polarised) on 4 vCPUs (Intel Xeon).", "r²SCAN+rVV10 relaxation (6 atoms, 50 k-points, 9 steps): 41 s on 4 vCPUs (Intel Xeon).", "r²SCAN+rVV10 relaxation (6 atoms, 180 k-points, 9 steps): 17 s on 16 vCPUs (Intel Xeon).", "r²SCAN+rVV10 single point with band energies, 4 runs (6 atoms, 48 k-points): from 12 s (bands at 29 k-points) to 25 s (bands at 103 k-points) on 4 vCPUs (Intel Xeon), summing to 73 s.", "r²SCAN+rVV10+SOC single point with band energies, 2 runs (6 atoms, 32 k-points): 4 s (bands at 14 k-points) and 8 s (with a search for the band edges over many further k-points) on 16 vCPUs.", "Together these used 18 vCPU-minutes."]}}